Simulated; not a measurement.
{"formula": "Rb3CdMn2Cl9", "space_group": "P-3m1", "property": "refractive index and optical absorption", "method": {"name": "r²SCAN+U+rVV10 by independent particles, moved to HSE06's gap, without excitons, local fields, phonons or spin–orbit coupling", "program": "dft", "known_error": "We have no test on magnets, and in our tests on 54 other crystals with direct gaps over 1.2 eV, it missed the refractive index measured below the gap by 3% on average."}, "notes": ["In a magnet one shift for all transitions is crude, and those within an ion's own shell, which colour many such crystals, are missing.", "The onsets share the error of HSE06's gap. We have no test on such salts of divalent manganese, and in our tests on ten ionic halides without moments, to which it gave 4 to 6 eV, HSE06 was 1.1 to 2.6 eV narrower than the measured band gap.", "The remaining notes are on the crystal's structure and ground state.", "In our tests on five chlorides and bromides, the gap in r²SCAN with a U was up to 1.5 eV too narrow.", "r²SCAN+U+rVV10 can choose the wrong magnetic order, or give one to a crystal that really has none."], "values": {"refractive_index_at_long_wavelengths": 1.76, "electronic_permittivity": 3.09, "refractive_index_at_589_nm": 1.79, "birefringence_at_long_wavelengths": 0.0, "birefringence_at_589_nm": 0.0, "abbe_number": 35, "onset_of_direct_absorption_at_1_per_μm_eV": 4.49, "onset_above_band_gap_eV": 0.32, "onset_of_direct_absorption_at_10_per_μm_eV": 5.5, "direct_absorption_at_589_nm_per_μm": 0, "efficiency_of_an_ideal_solar_cell_0.5_μm_thick_by_direct_absorption_percent": 0.0}, "structure": {"cell": {"a": 7.185, "c": 8.801}, "sites": [["Rb", "1a", 0, 0, 0], ["Rb", "2d", "1/3", "2/3", 0.3337], ["Cd", "1b", 0, 0, 0.5], ["Mn", "2d", "1/3", "2/3", 0.8374], ["Cl", "3e", 0.5, 0, 0], ["Cl", "6i", 0.1696, 0.8304, 0.6708]], "relaxed_in": "r²SCAN+U+rVV10 (U = 1.7 eV on Mn)", "starting_structure": "a calculated one from the Alexandria database"}, "ground_state": {"method": "r²SCAN+U+rVV10", "program": "dft", "energy_above_hull_meV_per_atom": 7, "magnetic_order": "antiferromagnetic"}, "notes_on_the_results": {"notes": ["Every transition is moved up by 0.72 eV, which makes the least direct gap 4.21 eV, as in HSE06. The band gap in HSE06 is 4.17 eV, and without phonons nothing is absorbed between the two.", "The transition across r²SCAN+U+rVV10's least direct gap, at Γ, is weak: its Kane energy 2|p|²/m is 0.34 eV, as a mean over polarisations (0.51 across c and 0.00 along c). That is summed over the 2 transitions within about 0.03 eV of the lowest. The first transition at that point whose mean Kane energy is 1 eV or more lies 1.00 eV higher.", "Some polarisation reaches 1 per μm at 4.42 eV, and at 4.83 eV all of them do, a spread of 0.41 eV. By axis, it is first reached at 4.42 eV across c and 4.83 eV along c.", "Up to 11 eV, the mean ε₂, smoothed by 0.1 eV, has peaks of 1.3 at 5.6 eV, 2.2 at 6.8 eV, 3.0 at 8.3 eV and 4.1 at 9.9 eV."]}, "run_times": {"this_property": ["HSE06 single point with band energies (15 atoms, 18 k-points, bands at 2 k-points, spin-polarised): 82 s on 16 vCPUs (Intel Xeon).", "r²SCAN+U+rVV10 single point with independent-particle optics (15 atoms, 135 k-points, 151 bands, k·p interpolation between the k-points, spin-polarised): 34 s on 16 vCPUs (AMD EPYC).", "r²SCAN+U+rVV10 single point with independent-particle optics (15 atoms, 135 k-points, 1 k-point for the optics, 41 empty bands, spin-polarised): 67 s on 16 vCPUs (Intel Xeon).", "Together these used 49 vCPU-minutes."]}}